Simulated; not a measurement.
{"formula": "Ag2BeGeO4", "space_group": "I-4", "property": "piezoelectric response", "method": {"name": "r²SCAN, from the Berry phases and stresses of strained cells, the Born charges and the vibrations at Γ, at 0 K", "program": "dft", "known_error": "In our tests of r²SCAN on three crystals like wurtzite, d₃₃ was 2 to 20% from the measured one, and a soft crystal's coefficients, or those whose electrons' and atoms' parts largely cancel, can be much further off."}, "notes": ["The coefficients are the independent ones of one domain, in Voigt's notation, with x along a and y in the plane of a and b. e is for a held strain, and d for a free crystal.", "The remaining notes are on the crystal's structure and ground state.", "r²SCAN puts Cu's and Ag's filled d levels too high, so such a compound's gap is typically 0.8 to 1.5 eV too narrow, and can close."], "values": {"largest_longitudinal_e_C_per_m2": 0.32, "largest_longitudinal_d_pC_per_N": 5.0, "largest_shear_d_pC_per_N": 10.4, "size_of_hydrostatic_d_pC_per_N": 0.0, "largest_longitudinal_g_mV_m_per_N": 52.9, "largest_thickness_coupling_k2_percent": 0.6, "largest_shear_thickness_coupling_k2_percent": 3.5, "largest_clamped_film_e31f_C_per_m2": 0.5, "largest_harvesting_figure_GPa": 2.7, "e_C_per_m2": {"e14": 0.28, "e15": 0.1, "e31": 0.31, "e36": 0.08}, "d_pC_per_N": {"d14": 9.9, "d15": 3.4, "d31": 4.0, "d36": 1.6}, "elastic_constants_GPa": {"C11": 191, "C12": 113, "C13": 111, "C33": 141, "C44": 28.3, "C66": 44.5, "C16": 1.6}}, "structure": {"cell": {"a": 4.955, "c": 7.67}, "sites": [["Ag", "2a", 0, 0, 0], ["Ag", "2c", 0, 0.5, 0.25], ["Be", "2b", 0, 0, 0.5], ["Ge", "2d", 0, 0.5, 0.75], ["O", "8g", 0.134, 0.2408, 0.6194]], "relaxed_in": "r²SCAN", "starting_structure": "a calculated one from the Alexandria database"}, "ground_state": {"method": "r²SCAN", "program": "dft", "energy_above_hull_meV_per_atom": 19, "magnetic_order": "none"}, "notes_on_the_results": {"notes": ["The longitudinal e is largest in size along (x, y, z) = (0.73, 0.36, 0.58), at +0.32 C/m². Of that, −0.48 comes from the electrons with the atoms held, and +0.80 from the atoms' shifts.", "A plate's most nearly longitudinal thickness vibration has a coupling k² of up to 0.6%, with the plate's normal along (x, y, z) = (0.72, 0.34, 0.60). Along it, the static permittivity with the cell held is 10.5, and the stiffness against stretching is 175 GPa. A shear thickness vibration's k² is up to 3.5%, with the normal along (x, y, z) = (0.82, 0.58, 0.00). Its motion is along (x, y, z) = (0.00, 0.00, 1.00), with an e of 0.30 C/m² in size and a stiffness at zero field of 28.3 GPa. The static permittivity along that normal is 9.5.", "In a film that its substrate holds in the plane, the transverse coefficient e₃₁,f, which is the charge on its faces for a stretch in the plane, is up to 0.50 C/m² in size, with the film's normal along (x, y, z) = (−0.25, 0.78, 0.58). With that normal, e₃₁,f is +0.50 C/m² for a stretch along (x, y, z) = (0.84, −0.13, 0.53), against +0.18 for one across that. Of the +0.50, −0.58 comes from the electrons with the atoms held, and +1.08 from the atoms' shifts. The harvesting figure e₃₁,f²/ε is up to 2.7 GPa, with the normal along (x, y, z) = (−0.24, 0.80, 0.55), where the film's relative permittivity is 10.4.", "In size, the largest longitudinal d is 5.0 pC/N, along (x, y, z) = (0.72, 0.38, 0.58). The largest voltage coefficient g of a plate with electrodes on its faces, which is d over the free crystal's permittivity, both along its normal, is 52.9 mV m/N, along (x, y, z) = (0.74, 0.39, 0.55). The largest shear coefficient of any cut is 10.4 pC/N in size, with the field along (x, y, z) = (0.17, 0.99, 0.00), and the shear in the plane normal to the field. The crystal isn't polar, so an equal pressure on all sides gives no polarisation."]}, "run_times": {"this_property": ["r²SCAN DFPT Γ-point phonons, permittivity and Born charges with their ground state (8 atoms, 245 k-points, further k-points of its own for the field's response): 74 s on 4 vCPUs (AMD EPYC 9R45).", "r²SCAN single point with Berry-phase polarisation, 5 runs (8 atoms, 7×7×7 k-mesh): 30 to 49 s each on 4 vCPUs (AMD EPYC), summing to 3.4 min.", "Together these used 19 vCPU-minutes."]}}